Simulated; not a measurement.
{"formula": "C10H8Cl3N3OS", "space_group": "P-1", "property": "spin–orbit splittings at the band edges", "method": {"name": "r²SCAN with spin–orbit coupling", "program": "dft", "known_error": "In our tests on 11 semiconductors with no atom heavier than tellurium, r²SCAN's split-off energies were typically 5% under the measured ones (in Carrier and Wei, arXiv:cond-mat/0403409), while its gaps are usually too narrow, and its spin splittings have had only one test against measurement (Sakano et al., arXiv:1205.3005)."}, "notes": ["The bands, and so the gap, were made self-consistent with spin–orbit coupling, with no atom moved.", "The crystal has an inversion, which with time reversal keeps every level twofold, so no band's spins are split.", "Coordinates of k are in the reciprocal axes of the conventional cell."], "caution": "The crystal's structure or ground state is in some doubt; see the notes after the results.", "values": {"r²SCAN_gap_without_the_coupling_eV": 1.66, "r²SCAN_gap_with_the_coupling_eV": 1.66, "valence_top_at": "zone-boundary point k = (0, 0.5, 0)", "conduction_bottom_at": "zone-boundary point k = (0, 0.5, 0)", "valence_spin_splitting_meV": 0, "valence_spin_splitting_coefficient_α_eV_Å": 0, "conduction_spin_splitting_meV": 0, "conduction_spin_splitting_coefficient_α_eV_Å": 0}, "structure": {"cell": {"a": 7.221, "b": 8.501, "c": 9.905, "alpha": 97.64, "beta": 93.18, "gamma": 99.38}, "sites": [["C", "2i", 0.0015, 0.3352, 0.1712], ["C", "2i", 0.0641, 0.7404, 0.9746], ["C", "2i", 0.245, 0.2768, 0.9633], ["C", "2i", 0.2503, 0.3099, 0.3391], ["C", "2i", 0.3203, 0.3545, 0.1066], ["C", "2i", 0.3308, 0.8754, 0.5898], ["C", "2i", 0.345, 0.7861, 0.4645], ["C", "2i", 0.4107, 0.2451, 0.3801], ["C", "2i", 0.48, 0.8572, 0.6843], ["C", "2i", 0.4927, 0.2867, 0.5229], ["H", "2i", 0.0066, 0.4657, 0.1812], ["H", "2i", 0.0828, 0.8726, 0.9837], ["H", "2i", 0.0958, 0.7137, 0.7586], ["H", "2i", 0.1986, 0.7067, 1.0043], ["H", "2i", 0.2355, 0.1457, 0.9542], ["H", "2i", 0.3367, 0.3215, 0.8877], ["H", "2i", 0.332, 0.4861, 0.1146], ["H", "2i", 0.4593, 0.3279, 0.1318], ["O", "2i", 0.0644, 0.3147, 0.9312], ["N", "2i", 0.152, 0.3822, 0.4314], ["N", "2i", 0.188, 0.2977, 0.2044], ["N", "2i", 0.4188, 0.368, 0.6227], ["S", "2i", 0.2201, 0.4201, 0.591], ["Cl", "2i", 0.166, 0.992, 0.628], ["Cl", "2i", 0.2004, 0.7704, 0.3206], ["Cl", "2i", 0.4883, 0.0379, 0.1547]], "relaxed_in": "r²SCAN+rVV10", "starting_structure": "a measured one from the Crystallography Open Database"}, "ground_state": {"method": "r²SCAN+rVV10", "program": "dft", "energy_above_hull_meV_per_atom": 373, "magnetic_order": "none"}, "notes_on_the_results": {"notes": ["Without the coupling, neither edge is a threefold level that lies clear of the other bands, so no split-off energy is given.", "The remaining notes are on the crystal's structure and ground state.", "Its volume ends 6% smaller than in the measured structure from which it began. The calculation leaves out thermal and zero-point expansion.", "In our tests on crystals of molecules, so narrow a gap in r²SCAN+rVV10 was typically 25 to 40% narrower than HSE06's, which may itself be too narrow."]}, "run_times": {"this_property": ["r²SCAN single point, 2 runs (52 atoms): 20 s (18 k-points) and 46 s (72 k-points) on 16 vCPUs (Intel Xeon).", "r²SCAN single point with band energies, 2 runs (52 atoms, 18 k-points): 8 s (bands at 8 k-points) and 17 s (bands at 79 k-points) on 16 vCPUs.", "r²SCAN+SOC single point with band energies (52 atoms, 18 k-points, with a search for the band edges over many further k-points): 29 s on 16 vCPUs (Intel Xeon).", "Together these used 32 vCPU-minutes."]}}